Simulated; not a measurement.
{"formula": "Mn(CO3)(SO4)", "space_group": "P2_1/m", "property": "altermagnetism and spin splitting", "method": {"name": "r²SCAN+U+rVV10 (U = 1.7 eV on Mn)", "program": "dft", "known_error": "Its classing of a given order agreed with a second analysis for all 137 antiferromagnets in our tests, so it is as sure as the calculated order and structure."}, "notes": ["The remaining notes are on the crystal's structure and ground state.", "In our tests on oxides, the gap in r²SCAN with a U missed measured ones by 0.5 eV on average, and was about as often too wide as too narrow.", "r²SCAN+U+rVV10 can choose the wrong magnetic order, or give one to a crystal that really has none."], "caution": "The crystal's structure or ground state is in some doubt; see the notes after the results.", "structure": {"cell": {"a": 4.977, "b": 6.097, "c": 7.828, "beta": 96.38}, "sites": [["Mn", "2e", 0.208, 0.25, 0.3081], ["C", "2e", 0.2884, 0.25, 0.0219], ["S", "2e", 0.7355, 0.25, 0.5846], ["O", "2e", 0.0473, 0.25, 0.0807], ["O", "2e", 0.335, 0.25, 0.8749], ["O", "2e", 0.4418, 0.25, 0.5285], ["O", "2e", 0.4726, 0.25, 0.1601], ["O", "2e", 0.8805, 0.25, 0.4322], ["O", "4f", 0.1902, 0.5611, 0.3022]], "relaxed_in": "r²SCAN+U+rVV10 (U = 1.7 eV on Mn)", "starting_structure": "a calculated one from the Alexandria database"}, "values": {"is_altermagnet": false, "largest_spin_moment_within_a_sphere_μB": 2.76}, "ground_state": {"method": "r²SCAN+U+rVV10", "program": "dft", "energy_above_hull_meV_per_atom": 111, "magnetic_order": "antiferromagnetic"}, "notes_on_the_results": {"notes": ["In the calculated order, spins are opposed in all of the Mn–Mn pairs at 4.90 Å and in half at 4.98 Å. The real crystal's pattern can be another.", "It isn't an altermagnet, since an inversion takes one spin's atoms to the other's, which makes the two spins' bands the same at every k-point. None of the orders that were searched is one.", "The remaining notes are on the crystal's structure and ground state.", "In rougher runs, whose k-points may differ, another magnetic order lies only 1.4 meV per Mn above the one that is given, and has a gap in r²SCAN+U+rVV10 that is about 0.4 eV wider."]}}